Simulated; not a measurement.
{"formula": "ZnNiGe2O6", "space_group": "P2_1/c", "property": "refractive index and optical absorption", "method": {"name": "r²SCAN+U by independent particles, moved to HSE06's gap, without excitons, local fields, phonons or spin–orbit coupling", "program": "dft", "known_error": "We have no test on magnets, and in our tests on 54 other crystals with direct gaps over 1.2 eV, it missed the refractive index measured below the gap by 3% on average."}, "notes": ["In a magnet one shift for all transitions is crude, and those within an ion's own shell, which colour many such crystals, are missing.", "The onsets share the error of HSE06's gap. In our tests on 44 magnetic insulators of 3d metals, HSE06 missed the measured gap, mostly an edge of absorption, by 0.7 eV on average, and was usually too wide.", "The remaining notes are on the crystal's structure and ground state.", "In our tests on oxides of divalent Mn or Ni, the gap in r²SCAN with a U was mostly too narrow, by up to 1.8 eV.", "r²SCAN+U can choose the wrong magnetic order, or give one to a crystal that really has none."], "values": {"refractive_index_at_long_wavelengths": 1.86, "electronic_permittivity": 3.44, "refractive_index_at_589_nm": 1.89, "refractive_index_at_589_nm_by_polarisation": {"at 33° from c": 1.87, "along b": 1.89, "at 20° from a": 1.9}, "birefringence_at_long_wavelengths": 0.03, "birefringence_at_589_nm": 0.03, "abbe_number": 39, "onset_of_direct_absorption_at_1_per_μm_eV": 4.54, "onset_above_band_gap_eV": 0.77, "onset_of_direct_absorption_at_10_per_μm_eV": 5.37, "direct_absorption_at_589_nm_per_μm": 0, "efficiency_of_an_ideal_solar_cell_0.5_μm_thick_by_direct_absorption_percent": 0.0}, "structure": {"cell": {"a": 9.62, "b": 9.019, "c": 5.367, "beta": 102.84}, "sites": [["Zn", "4e", 0.2437, -0.0026, 0.4546], ["Ni", "4e", 0.247, 0.1583, 0.9626], ["Ge", "4e", 0.0579, 0.6618, 0.3262], ["Ge", "4e", 0.4552, 0.6568, 0.7464], ["O", "4e", 0.1128, 0.6817, 0.6656], ["O", "4e", 0.129, 0.1653, 0.243], ["O", "4e", 0.1394, 0.5083, 0.2323], ["O", "4e", 0.3594, 0.1645, 0.6825], ["O", "4e", 0.3749, 0.015, 0.2045], ["O", "4e", 0.3818, 0.7138, 1.0074]], "relaxed_in": "r²SCAN+U (U = 2.4 eV on Ni)", "starting_structure": "a calculated one from the Materials Project"}, "ground_state": {"method": "r²SCAN+U", "program": "dft", "energy_above_hull_meV_per_atom": 53, "magnetic_order": "antiferromagnetic"}, "notes_on_the_results": {"notes": ["Every transition is moved up by 1.11 eV, which makes the least direct gap 3.78 eV, as in HSE06. That is also its band gap, to within 0.02 eV.", "The transition across r²SCAN+U's least direct gap, at Γ, is forbidden or nearly so: its Kane energy 2|p|²/m is under 0.01 eV. The first transition at that point whose mean Kane energy is 1 eV or more lies 0.82 eV higher.", "Direct absorption that is under 1 per μm, but can still matter in a thick piece, begins at the least direct gap of 3.78 eV.", "Some polarisation reaches 1 per μm at 4.44 eV, and at 4.66 eV all of them do, a spread of 0.22 eV. The first polarisation lies at 45° from c and the last at 37° from c, 82° apart.", "Up to 11 eV, the mean ε₂, smoothed by 0.1 eV, has a peak of 2.7 at 8.0 eV.", "The remaining notes are on the crystal's structure and ground state.", "Another structure of this formula, one from the Materials Project in space group C2/c, lies 6 meV per atom below the crystal."]}, "run_times": {"this_property": ["HSE06 single point with band energies (40 atoms, 20 k-points, bands at 7 k-points, spin-polarised): 2.8 min on 32 vCPUs (Intel Xeon).", "r²SCAN+U single point with independent-particle optics (40 atoms, 84 k-points, 313 bands, k·p interpolation between the k-points, spin-polarised): 7.7 min on 16 vCPUs (Intel Xeon).", "r²SCAN+U single point with independent-particle optics (40 atoms, 84 k-points, 1 k-point for the optics, 79 empty bands, spin-polarised): 7.4 min on 16 vCPUs (Intel Xeon).", "Together these used 5.5 vCPU-hours."]}}